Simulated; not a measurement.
{"formula": "Ca2InSn3", "space_group": "Cmmm", "property": "plasma frequency and Fermi velocity", "method": {"name": "r²SCAN", "program": "The DFT code and BoltzTraP2 26.3.1", "known_error": "In our tests on 28 metals, its plasma frequencies missed the measured ones by 13% in the median and were mostly too high, most of all in the magnets Fe and FeSn, at 1.7 and 2.6 times the measured."}, "notes": ["BoltzTraP2 interpolated the bands from 4199 irreducible k-points. The sums over the Fermi surface are at 300 K, without spin–orbit coupling. The plasma frequency is Drude's, unscreened. All electrons are taken to have one mean free path λ, which isn't calculated. Correlations that make electrons heavier are left out."], "structure": {"cell": {"a": 4.702, "b": 14.692, "c": 4.68}, "sites": [["Ca", "4i", 0, 0.3455, 0], ["In", "2a", 0, 0, 0], ["Sn", "2c", 0.5, 0, 0.5], ["Sn", "4j", 0, 0.1757, 0.5]], "relaxed_in": "r²SCAN", "starting_structure": "a calculated one, made by putting other elements into a structure from the Materials Project or the Crystallography Open Database and relaxing it with the learned potential PET-OMat"}, "values": {"plasma_frequency_eV": 5.79, "rms_fermi_velocity_1e5_m_per_s": 9.22, "resistivity_times_mean_free_path_1e-16_ohm_m2": 14.6, "lowest_plasma_frequency_eV": 4.75, "highest_plasma_frequency_eV": 6.77, "resistivity_times_mean_free_path_along_best_axis_1e-16_ohm_m2": 11.2, "resistivity_times_mean_free_path_along_worst_axis_1e-16_ohm_m2": 19.0}, "ground_state": {"method": "r²SCAN", "program": "dft", "energy_above_hull_meV_per_atom": 82, "magnetic_order": "none"}, "notes_on_the_results": {"notes": ["The plasma frequency is 6.77 eV along a, 5.67 along b and 4.75 along c, with a root mean square of 5.79. On their own k-mesh, these sums have 0.41 states per eV and atom at the Fermi level.", "The resistivity times λ is 11.2 × 10⁻¹⁶ Ω m² along a, 15.7 along b and 19.0 along c, with a harmonic mean of 14.6."]}, "run_times": {"this_property": ["r²SCAN single point with band energies (6 atoms, 270 k-points, bands at 99 k-points): 17 s on 4 vCPUs (AMD EPYC).", "r²SCAN single point with band energies, 9 runs (6 atoms, 270 k-points): from 7 s (bands at 564 k-points) to 33 s (bands at 2,100 k-points) on 16 vCPUs (AMD EPYC), summing to 2.2 min.", "BoltzTraP2, band interpolation and Boltzmann transport, 4 runs (6 atoms, 4 bands): from 10 s (99 irreducible k-points) to 26 s (1,530 irreducible k-points) on 4 vCPUs (Intel Xeon), summing to 60 s.", "BoltzTraP2, band interpolation and Boltzmann transport (6 atoms, 4 bands, 4,199 irreducible k-points): 83 s on 32 vCPUs (AMD EPYC).", "Together these used 84 vCPU-minutes."]}}